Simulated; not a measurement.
{"material": "amorphous Ge₄₁As₂₅Se₃₄", "family": "selector and phase-change alloys", "design": {"base": "Ge", "second": "As", "second_percent": 25, "third": "Se", "third_percent": 34, "fourth": null, "fourth_percent": 0}, "nominal_atomic_percent": {"As": 25.0, "Ge": 41.0, "Se": 34.0}, "method": "One cell of this glass, which learned potentials quenched from the melt and DFT then relaxed. One cell's values scatter about the glass's. The melts were cooled under a load, which was chosen to bring six trial glasses near their measured densities. So fast a quench leaves more disorder than a real glass has, and the composition may really crystallise or unmix. VASP then calculated the cells in r²SCAN+rVV10 at one k-point, without spin. A learned potential proposes how the ions follow a strain or a field, and directions in which it slides are pinned. That can leave one cell's modulus a fifth too high. The moduli are Voigt's averages, an upper bound. Neighbours are counted within 0.4 Å of the sum of their covalent radii but not across four-membered rings, and their means are over the atoms. The mean bond length averages each kind of bond's median. The formation energy is from the elements' crystals and molecules, with no correction. The electrons' responses are plain r²SCAN's. The spectrum is of independent electrons on a finer mesh, with the empty bands raised by HSE06's shift. Tauc's line is fitted where α is 100,000 to 400,000 per cm. The index is at 1550 nm, from that spectrum alone. The index leaves out the defects' absorption, below the Tauc gap or under 0.25 eV in r²SCAN. A nearly gapless cell's index can be a fifth from the others'.", "check_against_measurements": {"summary": "Against measurements on chalcogenide films and glasses, this method's mean error, and its root-mean-square error in a change, were: density 3% low and 4% (32 cases, and 1 with no value); Young's modulus 14% low and 20% (32 cases); index 7% high and 11% (18 cases); dielectric constant κ 4% high and 24% (8 cases, and 2 with no value); Tauc gap 22% low and 29% (27 cases). Over amorphous materials of all sorts, they were 1% high and 2% for 50 bond lengths, and 1% high and 13% for 53 coordination numbers. Between like materials the Tauc gap did no better than predicting no change. There were too few cases to judge dielectric constant κ. No formation energy or thermal conductivity was compared.", "properties": {"density": {"bar": "met", "least_change_taken_as_resolved": "10%"}, "Young's modulus": {"bar": "missed, with an error in a change of 20%, against a bar of 13% and 44% for predicting no change", "least_change_taken_as_resolved": "22%"}, "refractive index": {"bar": "missed, with an error in a change of 11%, against a bar of 3.5% and 22% for predicting no change", "least_change_taken_as_resolved": "13%"}, "mean bond length": {"bar": "missed, with an error in a change of 2.7% among films, against a bar of 2% and 22% for predicting no change", "least_change_taken_as_resolved": "4%"}, "mean coordination number": {"bar": "missed, with an error in a change of 13% (15% among films), against a bar of 10% and 69% for predicting no change", "least_change_taken_as_resolved": "17%"}}, "failed": {"Tauc gap, between like materials": "an error in a change of 29%, against a bar of 9% and 24% for predicting no change"}}, "atoms_in_the_cell": {"As": 26, "Ge": 42, "Se": 35}, "density_g_per_cm3": 4.816, "youngs_modulus_gpa": 33.961, "mean_coordination": 3.049, "mean_bond_length_angstrom": 2.469, "formation_energy_ev_per_atom": -0.033, "static_dielectric_constant": 21.527, "refractive_index": 3.874, "tauc_gap_ev": 0.832, "bulk_modulus_gpa": 24.682, "shear_modulus_gpa": 13.363, "electronic_dielectric_constant": 12.498, "hse06_gap_between_levels_at_gamma_ev": 0.944, "failures": [], "structure_from_the_learned_potential": {"cubic_cell_side_angstrom": 13.882, "positions_angstrom": {"As": [[12.689, 5.747, 0.902], [2.645, 0.506, 1.457], [13.834, 1.396, 13.791], [2.899, 1.243, 5.212], [5.396, 12.15, 0.856], [8.604, 0.626, 1.78], [8.371, 7.52, 10.381], [5.616, 12.387, 3.351], [12.331, 9.252, 8.689], [8.004, 3.684, 10.932], [0.509, 4.714, 2.351], [11.621, 2.239, 13.038], [10.834, 7.972, 5.588], [9.633, 10.878, 0.599], [13.176, 12.908, 0.014], [4.983, 0.702, 0.615], [12.839, 9.152, 4.823], [12.984, 13.756, 5.226], [9.459, 10.73, 3.071], [12.933, 5.482, 4.213], [2.578, 12.461, 9.887], [9.763, 13.238, 3.562], [11.782, 3.364, 7.531], [12.518, 7.22, 7.273], [12.21, 13.141, 2.999], [7.924, 9.2, 7.983]], "Ge": [[6.778, 3.301, 8.683], [12.912, 4.332, 12.77], [7.843, 12.537, 0.514], [13.586, 3.752, 5.82], [8.259, 8.804, 0.341], [4.216, 2.969, 10.558], [5.84, 8.9, 13.096], [11.405, 0.02, 7.314], [0.985, 7.324, 5.554], [1.238, 4.34, 10.024], [5.883, 2.912, 3.956], [13.344, 2.758, 9.292], [1.507, 10.307, 1.69], [3.976, 10.378, 10.178], [9.248, 12.751, 10.393], [7.567, 11.419, 9.085], [13.576, 10.366, 6.833], [0.967, 12.442, 6.19], [10.299, 9.603, 7.385], [13.666, 2.31, 2.275], [11.41, 5.548, 8.681], [5.933, 6.896, 3.767], [9.472, 0.857, 5.751], [6.343, 0.78, 2.735], [5.855, 0.397, 11.684], [11.234, 4.67, 2.602], [6.756, 5.8, 10.979], [9.504, 7.337, 12.601], [3.185, 6.922, 11.88], [6.937, 3.756, 6.097], [6.558, 12.157, 6.974], [2.682, 3.185, 8.233], [2.964, 8.22, 1.791], [1.734, 12.421, 0.23], [11.957, 10.688, 3.149], [8.894, 5.392, 1.948], [12.039, 1.304, 10.804], [12.861, 12.884, 11.422], [4.162, 9.631, 6.428], [12.43, 5.945, 10.935], [3.313, 13.278, 3.536], [0.529, 1.714, 4.59]], "Se": [[7.222, 10.165, 5.833], [6.227, 2.891, 12.338], [1.677, 4.849, 6.573], [10.327, 11.819, 6.458], [8.356, 13.844, 12.379], [5.197, 8.965, 1.574], [1.94, 11.296, 3.989], [4.751, 8.704, 8.727], [0.394, 11.495, 10.055], [0.604, 6.654, 9.997], [9.158, 3.242, 5.255], [1.066, 1.291, 8.329], [4.208, 12.146, 6.962], [2.162, 6.651, 0.223], [3.516, 3.071, 3.725], [6.086, 11.396, 10.921], [11.732, 7.935, 12.005], [2.9, 13.261, 12.116], [13.099, 9.687, 1.259], [1.397, 3.916, 12.377], [9.904, 1.022, 9.607], [3.17, 9.4, 12.212], [5.513, 1.27, 9.149], [5.597, 6.361, 12.986], [6.573, 6.092, 6.046], [5.104, 5.066, 9.296], [1.712, 9.035, 7.302], [9.245, 5.087, 13.446], [7.12, 0.415, 6.073], [11.022, 11.36, 11.034], [11.321, 2.313, 2.743], [9.053, 5.928, 8.646], [6.42, 4.692, 2.342], [8.854, 7.722, 2.465], [3.16, 7.133, 3.897]]}}, "structure_relaxed_by_dft": {"cubic_cell_side_angstrom": 13.885, "positions_angstrom": {"As": [[12.79, 5.718, 0.905], [2.582, 0.534, 1.504], [13.84, 1.377, 13.837], [2.751, 1.12, 5.299], [5.357, 12.279, 0.861], [8.577, 0.675, 1.819], [8.509, 7.612, 10.248], [5.571, 12.501, 3.364], [12.338, 9.262, 8.659], [8.184, 3.766, 10.948], [0.615, 4.632, 2.312], [11.65, 2.281, 13.062], [10.813, 7.953, 5.582], [9.659, 10.942, 0.587], [13.153, 12.892, 13.876], [4.91, 0.842, 0.68], [12.823, 9.088, 4.768], [12.921, 13.656, 5.195], [9.438, 10.55, 3.011], [13.006, 5.459, 4.103], [2.576, 12.483, 9.891], [9.652, 13.155, 3.565], [11.764, 3.331, 7.525], [12.526, 7.22, 7.262], [12.078, 13.122, 2.965], [7.901, 9.157, 7.953]], "Ge": [[6.768, 3.252, 8.791], [12.981, 4.352, 12.767], [7.84, 12.583, 0.528], [13.522, 3.725, 5.775], [8.397, 8.794, 0.19], [4.37, 3.221, 11.054], [5.979, 9.072, 13.187], [11.337, 0.091, 7.184], [0.899, 7.234, 5.487], [1.375, 4.173, 9.976], [5.688, 3.017, 4.063], [13.374, 2.698, 9.266], [1.548, 10.302, 1.622], [3.892, 10.348, 10.246], [9.212, 12.712, 10.342], [7.486, 11.394, 9.075], [13.607, 10.312, 6.787], [0.939, 12.389, 6.179], [10.278, 9.604, 7.38], [13.62, 2.303, 2.304], [11.508, 5.533, 8.7], [5.799, 6.91, 3.929], [9.394, 0.891, 5.656], [6.294, 0.919, 2.806], [5.898, 0.448, 11.84], [11.118, 4.776, 2.53], [6.92, 5.908, 11.009], [9.752, 7.47, 12.424], [3.263, 6.928, 11.872], [6.831, 3.73, 6.193], [6.561, 12.12, 6.926], [2.78, 3.029, 8.025], [3.051, 8.256, 1.732], [1.735, 12.443, 0.216], [11.944, 10.645, 3.117], [8.733, 5.214, 1.604], [12.032, 1.303, 10.818], [12.828, 12.887, 11.403], [4.12, 9.545, 6.475], [12.589, 5.96, 10.913], [3.223, 13.261, 3.549], [0.42, 1.647, 4.602]], "Se": [[7.27, 10.167, 5.742], [6.506, 2.97, 12.504], [1.562, 4.827, 6.674], [10.173, 11.858, 6.528], [8.416, 13.833, 12.364], [5.346, 8.926, 1.69], [1.909, 11.251, 3.949], [4.756, 8.69, 8.832], [0.369, 11.535, 10.007], [0.814, 6.549, 9.963], [9.021, 3.269, 5.229], [1.093, 1.207, 8.303], [4.205, 12.052, 6.971], [2.312, 6.59, 0.243], [3.32, 2.95, 3.82], [5.956, 11.55, 10.89], [11.999, 8.057, 11.873], [2.883, 13.313, 12.122], [13.15, 9.602, 1.266], [1.443, 3.784, 12.373], [9.922, 0.982, 9.592], [3.003, 9.371, 12.229], [5.283, 1.391, 9.432], [5.795, 6.517, 13.005], [6.47, 6.064, 6.192], [5.176, 5.086, 9.441], [1.72, 9.013, 7.321], [9.765, 5.206, 13.108], [7.067, 0.453, 6.181], [10.99, 11.332, 11.006], [11.3, 2.378, 2.842], [9.147, 5.907, 8.615], [5.929, 4.829, 2.534], [8.941, 7.632, 2.238], [3.037, 7.16, 3.852]]}}, "run_times": ["melt and quench on a learned NEP in LAMMPS, and an anneal on PET-MAD-S 1.6, 6 runs (97 to 103 atoms): 805 to 1,254 s each on 4 vCPUs (AMD EPYC, Intel Xeon).", "r²SCAN+rVV10 relaxation in VASP, 6 runs (97 to 103 atoms): 461 to 1,776 s each on 16 vCPUs (AMD EPYC, Intel Xeon).", "r²SCAN response to a field in VASP, 4 runs (97 to 103 atoms): 1,574 to 2,374 s each on 16 vCPUs (AMD EPYC, Intel Xeon).", "r²SCAN+rVV10 force constants in VASP, 4 runs (97 to 103 atoms): 390 to 998 s each on 16 vCPUs (AMD EPYC, Intel Xeon).", "r²SCAN+rVV10 elastic constants in VASP, 6 runs (97 to 103 atoms): 551 to 1,034 s each on 16 vCPUs (AMD EPYC, Intel Xeon).", "HSE06 levels in VASP, 4 runs (97 to 103 atoms): 134 to 203 s each on 16 vCPUs (AMD EPYC, Intel Xeon).", "r²SCAN optical spectrum in VASP, 4 runs (97 to 103 atoms): 372 to 501 s each on 16 vCPUs (AMD EPYC)."]}